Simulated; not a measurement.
{"formula": "AgMo2O2(PO4)(P2O7)", "space_group": "P2_1/c", "property": "magnetic ground state among collinear orders", "method": {"name": "r²SCAN+U (U = 2.7 eV on Mo)", "program": "dft", "known_error": "On oxides and halides with a U in our tests, it told rightly whether a magnet has a net moment or is an antiferromagnet in 158 of 184, missed measured ordered moments by 0.3 μB on average, and gave an order to 10 of 11 that really have none. Its competing phases and elements may have used one too. Put on one zero, their energies agreed within 0.13 meV per atom in nine of ten, but about one magnetic run in fifty ended in another state."}, "notes": ["The moments are spins alone, and a site's is that within a sphere whose radius is about 0.4 of its atom's shortest bond. That holds only a third to three quarters of a 4d or 5d ion's spin.", "A label such as Mo1 counts that element's sites, in the structure's order.", "The gap in r²SCAN+U may be too narrow, but a U on Mo or W can also open a gap in a crystal that is really a metal.", "A U can give moments to a compound with one d electron that really has none, as it does the metal SrVO₃, and VO₂, whose ions really pair."], "caution": "Some of these results are doubtful; see the notes after them.", "structure": {"cell": {"a": 6.398, "b": 22.348, "c": 8.688, "beta": 126.24}, "sites": [["Ag", "4e", 0.0406, 0.1303, 0.2008], ["Mo", "4e", 0.255, 0.7091, 0.0376], ["Mo", "4e", 0.4464, 0.0635, 0.7201], ["P", "4e", 0.0209, 0.0993, 0.799], ["P", "4e", 0.3557, 0.2041, 0.5863], ["P", "4e", 0.4674, 0.5831, 0.3462], ["O", "4e", 0.0608, 0.21, 0.4599], ["O", "4e", 0.0596, 0.6602, 0.7935], ["O", "4e", 0.1341, 0.0581, 0.7264], ["O", "4e", 0.1861, 0.5666, 0.7002], ["O", "4e", 0.1925, 0.7224, 0.4424], ["O", "4e", 0.2464, 0.1132, 0.0192], ["O", "4e", 0.2799, 0.06, 0.4826], ["O", "4e", 0.3159, 0.6243, 0.1774], ["O", "4e", 0.3635, 0.5783, 0.4642], ["O", "4e", 0.4204, 0.1894, 0.4438], ["O", "4e", 0.445, 0.1534, 0.7317], ["O", "4e", 0.484, 0.0231, 0.2092], ["O", "4e", 0.4932, 0.2381, 0.1903]], "relaxed_in": "r²SCAN+U (U = 2.7 eV on Mo)", "starting_structure": "a measured one from the Crystallography Open Database"}, "values": {"magnetic_order": "ferrimagnetic", "kind_of_order_is_decided_in_this_method": true, "net_moment_μB_per_formula_unit": 0.0, "site_moments_μB": {"Mo1": 0.43, "Mo2": -0.43, "O5": -0.1, "O7": 0.1}, "list_of_orders": [{"order": "the ground state's order (spins opposed in none of the Mo1–Mo1 pairs at 4.71 Å, all of the Mo1–Mo2 pairs at 4.88 Å and none of the Mo2–Mo2 pairs at 5.12 Å)", "energy_meV_per_magnetic_atom": -5.1}, {"order": "spins opposed in none of the Mo1–Mo1 pairs at 4.71 Å, all of the Mo1–Mo2 pairs at 4.88 Å and all of the Mo2–Mo2 pairs at 5.12 Å", "energy_meV_per_magnetic_atom": -5.0}, {"order": "spins opposed in half of the Mo1–Mo1 pairs at 4.71 Å, all of the Mo1–Mo2 pairs at 4.88 Å and all of the Mo2–Mo2 pairs at 5.12 Å", "energy_meV_per_magnetic_atom": -4.9}, {"order": "spins opposed in all of the Mo1–Mo1 pairs at 4.71 Å, all of the Mo1–Mo2 pairs at 4.88 Å and none of the Mo2–Mo2 pairs at 5.12 Å", "energy_meV_per_magnetic_atom": -4.7}, {"order": "parallel spins", "energy_meV_per_magnetic_atom": 0}]}, "ground_state": {"method": "r²SCAN+U", "program": "dft", "energy_above_hull_meV_per_atom": 0}, "notes_on_the_results": {"notes": ["By their coarse meshes of k-points, the list's energies can be several meV off.", "Its opposed Mo moments are equal, as in an antiferromagnet, and it counts as ferrimagnetic only because no symmetry relates their sites. Spins are parallel out to 4.71 Å, and opposed in all of the Mo1–Mo2 pairs at 4.88 Å and in all at 4.93 Å.", "This is the lowest state found from 45 collinear starts. The list's distances and energies, per Mo, are from rougher runs with fewer k-points, on the structure relaxed from parallel spins. With the full k-points, and relaxed only where that promised a gain, this state lies 5.1 meV per Mo below parallel spins. Relaxing this order promised next to no gain, so its structure is the one to which the parallel start relaxed. The list leaves out further states, from −4.9 up.", "The electrons with a U may settle in several states, and this is the lowest that a search found in this cell."]}}